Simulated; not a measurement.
{"subject": "A step of wet etching: the Si–H bond of Si(OSiH₃)₃–H, attacked in water by ClO⁻, as an oxidant, with 3 further water molecules", "context": "The cluster is a free molecule that stands for one site of silicon's native oxide, with no lattice to hold it. The etchant is met in alkaline hypochlorite. Clusters and etchants are crossed systematically, so this needn't be a workable etch, and one step's rate isn't a film's etch rate.", "cluster_smiles": "[SiH3]O[Si:1](O[SiH3])(O[SiH3])[H:2]", "etchant_smiles": "[O-:3][Cl:4]", "numbered_atoms": "1 is the centre, 2 leaves it, and 3 or an atom like it attacks, and parts from 4. Protons on N, O, S and halogens are free to move, so the names are of the starting forms.", "total_charge": -1, "method": {"search": "A learned potential (OrbMol-v2), with a correction for the solvent that we fitted to DFT, searched at random for the complexes, intermediates and saddles, with protons passing directly or by way of the other molecules. It kept only paths on which the named etchant breaks the named bond, though a water may bind the centre too, and which leave the cluster's other bonds whole. So an attack by another of the molecules, on another bond or on a capping group may be faster. Most of that search ran on a quicker network that we taught to copy the potential, which then refined the lowest. All structures are closed shells, so no path by way of radicals, or of the solid's own electrons and holes, was searched.", "structures_and_vibrations": "B3LYP-D4 in PySCF, in a C-PCM continuum of water with SMD's radii (but at least 2 Å for metals), then converged the lowest candidates, followed each saddle downhill to both its ends by relaxations in short steps, and gave the vibrations, by differences of its forces. Its basis is def2-SVP on H to F, and def2-TZVP on heavier atoms without the main groups' f functions, with diffuse functions on N, chalcogens and halogens. Every structure, vibration and energy here is from DFT or beyond. ", "energies": "Final energies are single points by PySCF, in the def2-TZVPD basis with density fitting, in SMD's continuum of water at 25 °C, with SMD18's radii for Br and I and at least 2 Å for each metal. Elements past Kr have def2's scalar-relativistic core potentials, and there is no other relativity, no spin–orbit coupling and no counterpoise correction. The second continuum is C-PCM, with 1.2 times the van der Waals radii (1.32 Å for H, and at least 2.4 Å for metals) and no surface tensions. The values in a vacuum are on the same structures. There most ions with two or more negative charges don't bind their last electrons, which only the basis holds in. CCSD(T) is a composite estimate of its basis limit in a vacuum, with ωB97M-V's solvation energy added: Hartree–Fock in quadruple zeta, MP2's correlation extrapolated from triple and quadruple zeta (both by PySCF), and Psi4's DLPNO-CCSD(T) less its local MP2 in triple zeta, with its normal cut-offs, but for a tight one on pairs and looser ones on triples. The bases are jun-cc-pV(n+d)Z for H, B to F and Al to Cl, cc-pwCVnZ for the d block, and aug-cc-pwCVnZ less its highest diffuse shell for the heavier p block, with core potentials from Cu on. The d block's outer cores and the heavier p block's d shells are correlated, and other cores are frozen. On 14 small reactions of ours, the local approximation was 0.014 eV (0.6% of their mean size) from canonical CCSD(T) on average, and at most 0.04 eV (3%), and bound every complex a little too weakly.", "charges_and_bond_orders": "Charges, Wiberg's bond orders (both in intrinsic atomic orbitals) and frontier levels are ωB97M-V's in SMD. Atoms are numbered by their lines in that point's own structure, and angles are in degrees.", "free_energies": "A free energy adds to each method's energy the zero-point and thermal terms of a rigid rotor and harmonic oscillator, with Grimme's free-rotor entropy for soft modes, at 1 mol/L. Each state is the lowest arrangement that was found for it, with no symmetry number or entropy of conformers, so values are for one bond. Changes of conformer and of hydrogen bonds, the moves of protons away from an intermediate's centre or within the reactants' and products' complexes, and a metal's uptake of water are all taken to be fast.", "barriers_and_rates": "The barrier is the largest rise in free energy along the path, from the separate reactants, their complex, or any intermediate that is reached before that rise's top. B3LYP-D4, with estimated thermal terms, judges which minima off the path are so reached. But where such a minimum seemed deep enough to raise the barrier, and its way in lay within about 30 kJ/mol of that top, ωB97M-V at 25 °C settles it for all methods. Every method's barrier is along the path that is lowest by ωB97M-V, which needn't be its own lowest. Rates are Eyring's, with no tunnelling or recrossing. The continuum is that of pure water at 25 °C at every temperature, which is a rough stand-in for a hot or concentrated bath, and its own entropy is counted in the energy. Bringing molecules together costs a gas's entropy here, so a barrier from the separate reactants probably grows too fast with temperature, by roughly 15 kJ/mol in 100 K, and these rates give no reliable activation energy."}, "known_errors": "These calculations missed their check against measurements, in every method. On 31 measured rates of molecules in water, ωB97M-V's barriers are 13 kJ/mol (17%) off on average, which is over a hundredfold in rate. It orders 49 of 53 clearly different pairs of molecules' rates rightly, but its differences are about as far off as the measured ones are large. Against 19 etch rates of Si, Ge and their compounds, each taken as one site's barrier, it's 27 kJ/mol (30%) off, and orders only 16 of 21 clear pairs rightly, so it doesn't predict selectivities. Its 22 activation energies are 30 kJ/mol (51%) too low on average. No molecule tested an oxidation, fluoride's attack on Si, or any bond of Si or Ge but Si–O, and nothing tested HfO₂, ZrO₂, a low-k film or any III–V compound but AlN. For Si–Si and Si–H bonds, ωB97M-V's barriers are 4 kJ/mol (5%) off on average against five etch rates of silicon, in baths with no oxidant. The products' complex is the lowest oxidised form that was found, which may lie further steps beyond the last saddle. The search sought only the transfer of the oxidant's O, and not of its Cl, which may be much faster. In our own tests, three new searches in place of the one, with an earlier and less thorough way of following them up, moved 102 barriers by 4 kJ/mol (6%) on average, 13 of them by over 10, and by at most 26. Converging and vibrating the structures again in a triple-zeta basis on every atom moved 21 smaller cases' barriers by 1.2 kJ/mol (1.4%) on average, and by at most 4. The forces leave out the grid's response. Adding it, on a finer grid, moved 34 structures' free energies by 0.3 kJ/mol on average (0.4% of a typical barrier), and by at most 3.", "separate_reactants": {"about": "The zero of every level is the cluster alone at 1 mol/L, and the etchant together with its waters at 1 mol/L, each in the continuum.", "cluster": {"centre": "Si3", "centre's_charge": 1.69, "centre's_neighbours": [{"atoms": "Si3–H11", "group": "H, which leaves", "length_ang": 1.463, "bond_order": 0.85, "charge": -0.19}, {"atoms": "Si3–O2", "group": "O(Si)", "length_ang": 1.627, "bond_order": 0.73, "charge": -1.02, "hydrogen_bonds_accepted": 0, "angle_from_the_leaving_atom": 109}, {"atoms": "Si3–O4", "group": "O(Si)", "length_ang": 1.628, "bond_order": 0.73, "charge": -1.02, "hydrogen_bonds_accepted": 0, "angle_from_the_leaving_atom": 109}, {"atoms": "Si3–O6", "group": "O(Si)", "length_ang": 1.628, "bond_order": 0.73, "charge": -1.02, "hydrogen_bonds_accepted": 0, "angle_from_the_leaving_atom": 109}], "highest_filled_eV": -10.949, "lowest_empty_eV": 0.882}, "etchant_with_its_waters": {"molecules": "OCl⁻ + 3 H₂O", "highest_filled_eV": -9.177, "imaginary_modes_counted_as_real_per_cm": ["35i"]}}, "mechanism": "oxidation in several steps", "lowest_path_found": [{"point": "the reactants' complex", "molecules": "Si₄H₁₀O₃ + OCl⁻ + 3 H₂O", "free_energy_at_25_C_kJ_per_mol": {"ωB97M-V": 39.8, "PBE0-D3(BJ)": 42.5, "r²SCAN-D4": 38.0, "LC-ωPBE-D3(BJ)": 42.7, "ωB97M-V in C-PCM": 43.4}, "energy_without_thermal_terms_by_ωB97M-V_kJ_per_mol": -29.1, "centre": "Si3", "centre's_charge": 1.69, "centre's_neighbours": [{"atoms": "Si3–H8", "group": "H, which leaves", "length_ang": 1.469, "bond_order": 0.83, "charge": -0.21}, {"atoms": "Si3–O2", "group": "O(Si)", "length_ang": 1.631, "bond_order": 0.72, "charge": -1.01, "hydrogen_bonds_accepted": 1, "angle_from_the_leaving_atom": 110}, {"atoms": "Si3–O4", "group": "O(Si)", "length_ang": 1.633, "bond_order": 0.72, "charge": -1.01, "hydrogen_bonds_accepted": 1, "angle_from_the_leaving_atom": 109}, {"atoms": "Si3–O6", "group": "O(Si)", "length_ang": 1.611, "bond_order": 0.76, "charge": -1.01, "hydrogen_bonds_accepted": 0, "angle_from_the_leaving_atom": 110}]}, {"point": "saddle 1", "what": "Between the two ends of its descents, Si3–O9 forms.", "unstable_mode_per_cm": "50i", "that_mode_mostly_changes": ["Si3–O9"], "free_energy_at_25_C_kJ_per_mol": {"ωB97M-V": 42.0, "PBE0-D3(BJ)": 48.2, "r²SCAN-D4": 40.2, "LC-ωPBE-D3(BJ)": 48.7, "ωB97M-V in C-PCM": 40.5}, "energy_without_thermal_terms_by_ωB97M-V_kJ_per_mol": -35.5, "centre": "Si3", "centre's_charge": 1.64, "centre's_neighbours": [{"atoms": "Si3–H8", "group": "H, which leaves", "length_ang": 1.46, "bond_order": 0.84, "charge": -0.2}, {"atoms": "Si3–O2", "group": "O(Si)", "length_ang": 1.672, "bond_order": 0.66, "charge": -1.03, "hydrogen_bonds_accepted": 0, "angle_from_the_leaving_atom": 101}, {"atoms": "Si3–O4", "group": "O(Si)", "length_ang": 1.636, "bond_order": 0.7, "charge": -1.01, "hydrogen_bonds_accepted": 0, "angle_from_the_leaving_atom": 117}, {"atoms": "Si3–O6", "group": "O(Si)", "length_ang": 1.641, "bond_order": 0.71, "charge": -1.01, "hydrogen_bonds_accepted": 0, "angle_from_the_leaving_atom": 117}, {"atoms": "Si3–O9", "group": "O(Cl)", "length_ang": 2.429, "bond_order": 0.16, "charge": -0.72, "hydrogen_bonds_accepted": 2, "angle_from_the_leaving_atom": 75}]}, {"point": "intermediate 1", "what": "an adduct", "molecules": "Si₄H₁₀O₄Cl⁻ + 3 H₂O", "free_energy_at_25_C_kJ_per_mol": {"ωB97M-V": 30.4, "PBE0-D3(BJ)": 36.9, "r²SCAN-D4": 26.5, "LC-ωPBE-D3(BJ)": 37.9, "ωB97M-V in C-PCM": 26.9}, "energy_without_thermal_terms_by_ωB97M-V_kJ_per_mol": -51.4, "centre": "Si3", "centre's_charge": 1.6, "centre's_neighbours": [{"atoms": "Si3–H8", "group": "H, which leaves", "length_ang": 1.486, "bond_order": 0.78, "charge": -0.23}, {"atoms": "Si3–O2", "group": "O(Si)", "length_ang": 1.666, "bond_order": 0.68, "charge": -1.01, "hydrogen_bonds_accepted": 0, "angle_from_the_leaving_atom": 122}, {"atoms": "Si3–O4", "group": "O(Si)", "length_ang": 1.769, "bond_order": 0.52, "charge": -1.01, "hydrogen_bonds_accepted": 1, "angle_from_the_leaving_atom": 91}, {"atoms": "Si3–O6", "group": "O(Si)", "length_ang": 1.661, "bond_order": 0.67, "charge": -1.01, "hydrogen_bonds_accepted": 0, "angle_from_the_leaving_atom": 123}, {"atoms": "Si3–O9", "group": "O(Cl)", "length_ang": 1.856, "bond_order": 0.47, "charge": -0.71, "hydrogen_bonds_accepted": 1, "angle_from_the_leaving_atom": 78}]}, {"point": "saddle 2", "what": "Between the two ends of its descents, H8–O9 forms, Si3–H8 breaks and O9–Cl10 breaks.", "unstable_mode_per_cm": "412i", "that_mode_mostly_changes": ["H8–O9", "O9–Cl10"], "free_energy_at_25_C_kJ_per_mol": {"ωB97M-V": 70.8, "PBE0-D3(BJ)": 58.3, "r²SCAN-D4": 27.5, "LC-ωPBE-D3(BJ)": 93.7, "ωB97M-V in C-PCM": 68.8}, "energy_without_thermal_terms_by_ωB97M-V_kJ_per_mol": -4.4, "centre": "Si3", "centre's_charge": 1.69, "centre's_neighbours": [{"atoms": "Si3–H8", "group": "H, which leaves", "length_ang": 1.596, "bond_order": 0.53, "charge": -0.2}, {"atoms": "Si3–O2", "group": "O(Si)", "length_ang": 1.694, "bond_order": 0.61, "charge": -1.0, "hydrogen_bonds_accepted": 1, "angle_from_the_leaving_atom": 164}, {"atoms": "Si3–O4", "group": "O(Si)", "length_ang": 1.67, "bond_order": 0.66, "charge": -1.02, "hydrogen_bonds_accepted": 0, "angle_from_the_leaving_atom": 93}, {"atoms": "Si3–O6", "group": "O(Si)", "length_ang": 1.664, "bond_order": 0.67, "charge": -1.02, "hydrogen_bonds_accepted": 0, "angle_from_the_leaving_atom": 93}, {"atoms": "Si3–O9", "group": "O(Cl)", "length_ang": 1.719, "bond_order": 0.63, "charge": -0.66, "hydrogen_bonds_accepted": 1, "angle_from_the_leaving_atom": 66}], "other_changing_bonds": [{"atoms": "H8–O9", "length_ang": 1.803, "bond_order": 0.16}, {"atoms": "O9–Cl10", "length_ang": 1.917, "bond_order": 0.76}]}, {"point": "the products' complex", "molecules": "Si₄H₁₀O₄ + Cl⁻ + 3 H₂O", "free_energy_at_25_C_kJ_per_mol": {"ωB97M-V": -403.8, "PBE0-D3(BJ)": -399.4, "r²SCAN-D4": -404.2, "LC-ωPBE-D3(BJ)": -401.7, "ωB97M-V in C-PCM": -409.3}, "energy_without_thermal_terms_by_ωB97M-V_kJ_per_mol": -489.7, "centre": "Si3", "centre's_charge": 1.93, "centre's_neighbours": [{"atoms": "Si3–H8", "group": "H(O), which leaves", "length_ang": 2.293, "bond_order": 0, "charge": 0.37}, {"atoms": "Si3–O2", "group": "O(Si)", "length_ang": 1.615, "bond_order": 0.74, "charge": -1.01, "hydrogen_bonds_accepted": 0}, {"atoms": "Si3–O4", "group": "O(Si)", "length_ang": 1.634, "bond_order": 0.71, "charge": -1.01, "hydrogen_bonds_accepted": 1}, {"atoms": "Si3–O6", "group": "O(Si)", "length_ang": 1.636, "bond_order": 0.7, "charge": -1.01, "hydrogen_bonds_accepted": 1}, {"atoms": "Si3–O9", "group": "OH", "length_ang": 1.616, "bond_order": 0.8, "charge": -0.92, "hydrogen_bonds_accepted": 0}]}], "barrier": {"at_25_C_kJ_per_mol": {"ωB97M-V": 70.8, "PBE0-D3(BJ)": 58.3, "r²SCAN-D4": 40.2, "LC-ωPBE-D3(BJ)": 93.7, "ωB97M-V in C-PCM": 68.8}, "range_over_the_methods_kJ_per_mol": 53.5, "that_range_as_percent_of_ωB97M-V's_barrier": 76, "by_ωB97M-V_it_runs": "from the separate reactants to saddle 2", "its_parts_by_ωB97M-V_kJ_per_mol": {"energy_in_a_vacuum": -55.0, "the_continuum": 50.6, "zero_point_energy": 9.2, "thermal_enthalpy": -3.9, "minus_T_times_entropy": 69.9}, "the_same_rise_by_the_structures'_B3LYP-D4_kJ_per_mol": 61.0}, "rates": [{"celsius": 25, "barrier_by_ωB97M-V_kJ_per_mol": 70.8, "log10_of_the_rate_per_second_with_1_mol_per_L_of_etchant": {"ωB97M-V": 0.4, "PBE0-D3(BJ)": 2.6, "r²SCAN-D4": 5.7, "LC-ωPBE-D3(BJ)": -3.6, "ωB97M-V in C-PCM": 0.7}, "log10_of_the_dilute_rate_constant_from_the_separate_reactants_by_ωB97M-V_L_per_mol_s": 0.4}, {"celsius": 80, "barrier_by_ωB97M-V_kJ_per_mol": 82.8, "log10_of_the_rate_per_second_with_1_mol_per_L_of_etchant": {"ωB97M-V": 0.6, "PBE0-D3(BJ)": 2.5, "r²SCAN-D4": 5.2, "LC-ωPBE-D3(BJ)": -2.8, "ωB97M-V in C-PCM": 0.9}}], "net_reaction": {"about": "That bond's reaction with the neutral reagent, between separate molecules in the continuum with no explicit water, each at 1 mol/L but for water, which is pure. The path's own products may differ from these, as by taking up water. Against eight measured equilibria, ωB97M-V's net reactions are 28 kJ/mol (109%) too favourable for the four in which HF replaces a borate's OH, and 6 (47%) off on average for the rest.", "smiles": "OCl + [SiH3]O[SiH](O[SiH3])O[SiH3] >> Cl + O[Si](O[SiH3])(O[SiH3])O[SiH3]", "free_energy_at_25_C_kJ_per_mol": {"ωB97M-V": -357.9, "PBE0-D3(BJ)": -353.1, "r²SCAN-D4": -359.6, "LC-ωPBE-D3(BJ)": -362.8, "CCSD(T)": -364.1, "ωB97M-V in C-PCM": -358.8}, "energy_without_thermal_terms_by_ωB97M-V_kJ_per_mol": -366.2}, "starts_in_the_search": 8729, "series": ["Si–H, with SiH₃ or OSiH₃ on the centre, in which what changes is the number of OSiH₃ groups on the centre", "Si(OSiH₃)₃–H with each etchant"], "structures_ang": {"the separate cluster": ["Si 1.276 -0.475 -2.249", "O 0.045 0.480 -1.705", "Si -1.075 0.769 -0.561", "O -0.399 1.595 0.669", "Si 0.950 1.862 1.581", "O -1.669 -0.642 -0.009", "Si -1.509 -1.902 1.044", "H 1.302 -1.741 -1.478", "H 2.558 0.246 -2.074", "H 1.051 -0.760 -3.684", "H -2.163 1.560 -1.137", "H 2.108 1.162 0.973", "H 0.714 1.347 2.949", "H 1.207 3.319 1.628", "H -1.102 -3.111 0.291", "H -2.815 -2.134 1.702", "H -0.480 -1.574 2.061"], "the reactants' complex": ["Si 1.934 -1.701 -2.091", "O 1.599 -0.331 -1.222", "Si 1.927 0.472 0.159", "O 1.293 -0.373 1.404", "Si 0.826 -0.269 2.991", "O 1.272 1.941 0.065", "Si 0.417 3.316 0.335", "H 3.381 0.587 0.334", "O -2.163 -0.346 -0.402", "Cl -2.087 0.731 0.911", "O -0.907 0.788 -2.460", "O -0.623 -2.434 0.234", "O -4.670 -1.140 -0.739", "H 0.728 -2.066 -2.862", "H 3.053 -1.412 -3.018", "H 2.321 -2.799 -1.175", "H 1.988 -0.608 3.848", "H -0.260 -1.244 3.217", "H 0.370 1.104 3.300", "H 1.358 4.459 0.241", "H -0.635 3.461 -0.694", "H -0.186 3.291 1.687", "H -1.405 0.381 -1.695", "H 0.022 0.638 -2.219", "H -1.208 -1.659 -0.006", "H 0.152 -2.012 0.637", "H -4.772 -1.931 -0.190", "H -3.724 -0.845 -0.588"], "saddle 1": ["Si 2.621 1.323 2.680", "O 1.136 1.577 2.026", "Si -0.023 0.635 1.274", "O 0.381 0.733 -0.308", "Si 1.467 1.248 -1.421", "O 0.286 -0.842 1.919", "Si 0.324 -2.420 1.453", "H -1.252 1.303 1.696", "O -1.815 -0.543 0.134", "Cl -3.150 -0.946 1.103", "O -2.612 1.509 -1.371", "O -1.546 0.186 -3.611", "O -1.502 -2.097 -1.981", "H 2.502 0.782 4.057", "H 3.412 0.369 1.862", "H 3.331 2.624 2.731", "H 0.865 2.330 -2.235", "H 1.830 0.111 -2.299", "H 2.691 1.763 -0.756", "H 1.339 -3.090 2.303", "H 0.735 -2.544 0.034", "H -0.982 -3.085 1.661", "H -2.307 0.766 -0.771", "H -2.098 2.282 -1.095", "H -1.912 0.771 -2.912", "H -1.467 -0.677 -3.144", "H -0.630 -2.508 -1.889", "H -1.624 -1.560 -1.142"], "intermediate 1": ["Si -1.132 -0.283 2.317", "O 0.113 -0.542 1.275", "Si 0.558 0.141 -0.178", "O -0.995 0.960 -0.400", "Si -1.350 2.556 -0.509", "O 1.387 1.573 -0.035", "Si 2.780 2.411 -0.187", "H 0.392 -0.573 -1.471", "O 2.100 -0.891 -0.242", "Cl 3.240 -0.817 1.044", "O 1.156 -3.467 -0.298", "O -1.657 -3.328 -0.193", "O -2.736 -0.949 -1.264", "H -0.856 -1.098 3.527", "H -1.219 1.143 2.719", "H -2.436 -0.703 1.753", "H -2.814 2.669 -0.737", "H -0.653 3.209 -1.648", "H -1.016 3.301 0.732", "H 2.463 3.729 -0.792", "H 3.394 2.638 1.145", "H 3.752 1.710 -1.062", "H 1.460 -3.875 -1.123", "H -0.678 -3.311 -0.269", "H -1.972 -2.484 -0.584", "H 1.541 -2.556 -0.309", "H -2.679 -0.952 -2.231", "H -2.142 -0.211 -0.979"], "saddle 2": ["Si -0.898 2.399 1.983", "O -0.486 0.981 1.264", "Si 0.293 0.603 -0.192", "O 1.246 1.973 -0.244", "Si 2.212 2.661 -1.384", "O 1.061 -0.751 0.396", "Si 1.988 -1.958 -0.226", "H 0.605 0.228 -1.712", "O -1.103 0.470 -1.185", "Cl -2.885 0.757 -0.540", "O -1.557 -2.124 -2.119", "O -1.481 -3.340 0.438", "O -1.525 -1.318 2.386", "H -1.305 3.426 0.994", "H 0.238 2.931 2.778", "H -2.032 2.126 2.900", "H 1.425 3.054 -2.580", "H 2.822 3.868 -0.780", "H 3.286 1.726 -1.805", "H 1.395 -2.517 -1.465", "H 2.089 -3.024 0.797", "H 3.349 -1.452 -0.539", "H -0.743 -2.416 -2.557", "H -1.375 -1.192 -1.867", "H -1.493 -2.601 1.086", "H -1.174 -0.482 2.000", "H -2.445 -1.118 2.615", "H -1.510 -2.909 -0.443"], "the products' complex": ["Si 3.256 -0.451 -2.163", "O 1.911 -0.882 -1.314", "Si 0.801 -0.611 -0.171", "O 0.471 0.986 -0.063", "Si -0.159 2.193 -1.019", "O -0.579 -1.368 -0.619", "Si -1.109 -2.379 -1.827", "H 0.797 -1.176 2.051", "O 1.365 -1.170 1.236", "Cl -0.387 -1.115 3.740", "O -2.507 2.094 1.828", "O 0.194 1.862 2.751", "O -2.555 -0.702 1.459", "H 3.050 -0.836 -3.577", "H 4.428 -1.167 -1.609", "H 3.463 1.013 -2.058", "H -0.139 3.437 -0.223", "H -1.540 1.844 -1.420", "H 0.688 2.339 -2.227", "H -0.333 -3.640 -1.799", "H -2.539 -2.646 -1.563", "H -0.941 -1.713 -3.139", "H -2.600 1.135 1.632", "H -1.599 2.154 2.192", "H 0.039 0.983 3.164", "H 0.497 1.640 1.852", "H -1.948 -0.889 2.212", "H -2.026 -0.934 0.674"]}, "run_times": ["search by a learned potential (OrbMol-v2) plus a model of solvation (28 atoms): 583 s on 32 vCPUs (AMD EPYC).", "convergence of saddles, with the descents to their ends, by B3LYP-D4 in C-PCM water, in PySCF, 2 runs (28 atoms): 908 to 1,065 s each on 16 vCPUs (AMD EPYC, Intel Xeon).", "relaxation of the lowest candidates by B3LYP-D4 in C-PCM water, in PySCF, 3 runs (28 atoms): 478 to 536 s each on 16 vCPUs (AMD EPYC).", "vibrations by B3LYP-D4 in C-PCM water, in PySCF, 5 runs (28 atoms): 755 to 1,070 s each on 32 vCPUs (AMD EPYC, Intel Xeon).", "search by a learned potential (OrbMol-v2) plus a model of solvation, 3 runs (11 to 18 atoms): 164 to 221 s each on 16 vCPUs (AMD EPYC).", "relaxation of the lowest candidates by B3LYP-D4 in C-PCM water, in PySCF, 2 runs (17 to 18 atoms): 175 to 395 s each on 8 vCPUs (AMD EPYC).", "vibrations by B3LYP-D4 in C-PCM water, in PySCF, 2 runs (17 to 18 atoms): 191 to 315 s each on 16 vCPUs (AMD EPYC).", "relaxation of the lowest candidates by B3LYP-D4 in C-PCM water, in PySCF, 3 runs (2 to 11 atoms): 16 to 142 s each on 4 vCPUs (AMD EPYC, Intel Xeon).", "vibrations by B3LYP-D4 in C-PCM water, in PySCF, 3 runs (2 to 11 atoms): 7 to 135 s each on 4 vCPUs (AMD EPYC).", "search by a learned potential (OrbMol-v2) plus a model of solvation, 2 runs (2 to 3 atoms): 9 to 51 s each on 4 vCPUs (AMD EPYC).", "def2-TZVPD single points in PySCF, in four functionals in SMD water, and in ωB97M-V also in C-PCM and a vacuum, 5 runs (28 atoms): 531 to 813 s each on 8 vCPUs (AMD EPYC, Intel Xeon).", "def2-TZVPD single points in PySCF, in four functionals in SMD water, and in ωB97M-V also in C-PCM and a vacuum, 5 runs (2 to 18 atoms): 9 to 286 s each on 4 vCPUs (AMD EPYC)."]}